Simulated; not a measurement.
{"step": "SiCl2CH2CHCH2* → CH2CHCH2* + SiCl2*", "face": "NiSi(111)", "about": "Part of a network of reactions for the thermal atomic layer deposition of NiSi on itself. The slab was cut from the crystal at rev-vdW-DF2's lattice (a = 5.156, b = 3.364, c = 5.600 Å), and is 8.2 Å thick, with its lowest 57% of atoms held and Ni and Si outermost. In rev-vdW-DF2 it had the lowest surface energy, by only 1 to 3%, of 39 endings of 9 low-index faces that aren't polar, each in its smallest cell, at chemical potentials midway between those of the film's equilibria with its two neighbouring solids. In rev-vdW-DF2's tests of this slab with Cl, CO and an adatom, a finer k-mesh than the energies' moved an energy of adsorption by up to 0.01 eV (0.8%), a wider cell (where the site was the same) by 0.009 eV (0.7%), and more held layers by 0.03 eV (2.3%), where the percentages are of those energies' mean size.", "method": "Plane-wave PAW DFT in our DFT code. rev-vdW-DF2 made the structures and vibrations, from starts that learned potentials proposed, and r²SCAN+rVV10, optB88-vdW and RPBE are single points on those structures. optB88-vdW is close kin to rev-vdW-DF2, so their agreement shows little, and RPBE has no dispersion, so it binds large fragments too weakly. A star marks what is adsorbed. Each fragment is alone in its cell on a clean face, where a film that grows is crowded and rough. Energies are electronic, with no zero-point energy unless they say so. The slab is Ni42Si48, with its lowest 51 atoms held, in a cell of 1.16 nm² by 25 Å, with a dipole correction. Its k-mesh is 2×2 shifted for structures and 3×3 shifted for energies, which are extrapolated from a Gaussian smearing of 0.2 eV. Each energy had a search for lower electronic states. rev-vdW-DF2's also tested for a magnet, and the other methods have spin only where it found one. Wavenumbers are with the slab held still, so by the reduced mass the stretch of a bond to one of its atoms is too low, by up to about half where that atom is much the lighter. Reactants and products are each at their lowest found, and apart, from runs that aren't among those timed here. Atoms count as bonded within 1.22 times the sum of their covalent radii plus 0.1 Å, and hollows of different stacking aren't told apart.", "search": "The learned potential PET-MAD began 18 scans and 40 guesses with the bonds half made, and refined the lowest, which it also tried at 24 other places. Another learned potential climbed from 32 copies of the lowest tops. DFT tried 3 of the lowest paths, and a lower one may exist. Moves between sites and conformers are taken to be faster than the step. One calculator jumped between all these structures, which is the likely cause of any warning on its trajectory's energy.", "known_errors": ["Against 15 barriers of small molecules on Ru, Rh, Ir and NiAl, derived from measurements (three are those of functionals that match molecular beams, one of them RPBE), the mean absolute error was 0.41 eV (46% of the mean size) in rev-vdW-DF2, 0.50 (55%) in r²SCAN+rVV10, 0.35 (39%) in optB88-vdW and 0.16 (18%) in RPBE. On average rev-vdW-DF2 put the 7 from the gas 0.56 eV (77%) too low, the 5 splittings on the surface 0.29 eV (31%) too low and the 3 recombinations 0.28 eV (22%) too high. In rev-vdW-DF2, 29 differences between them of over 0.2 eV (0.87 on average) were 58% off, and 86% had the right sign. So rev-vdW-DF2 missed our pass mark (0.2 eV and 25%, with differences under 50% off and 85% right in sign). RPBE met it. Trends between faces are barely tested. No measured case had a halogen, a precursor or a large ligand, or was on Mo or a silicide.", "A random 162 steps were searched again on PET-MAD alone, about three times as hard and from another seed. In rev-vdW-DF2 its top was over 0.1 eV lower (about 14% of a typical barrier) in 24, and that much higher in 11. Only 10 of the lower ones were converged saddles that lead to the products, and those were at most 0.5 eV lower.", "As a test of the program alone, VASP made r²SCAN+rVV10 single points on the same structures for 1099 steps of smaller fragments without spin. Its barriers differed from our DFT code's by a mean 0.004 eV (0.6% of their mean size), and by at most 0.03."], "outcome": "The top is a saddle that was converged on DFT's forces, with a negative curvature along its mode. DFT relaxations from its two sides gave the structures before and after it. Those could stop at 0.05 eV/Å, so either may be a shelf and no true minimum.", "top_above_the_reactants_eV": {"rev-vdW-DF2": 1.41, "r²SCAN+rVV10": 1.38, "optB88-vdW": 1.47, "RPBE": 1.44, "range": "0.09 eV, 6% of their mean size (0.09 eV without RPBE)"}, "reaction_energy_eV": {"rev-vdW-DF2": -0.42, "r²SCAN+rVV10": -0.52, "optB88-vdW": -0.42, "RPBE": -0.52, "range": "0.10 eV, 21% of their mean size (0.10 eV without RPBE)", "signs": "agree"}, "rates": {"about": "By transition-state theory, at kT/h over the highest in free energy of the top and the two sides, with no tunnelling, diffusion or count of equivalent paths. Where two fragments meet, a constant is per site, and is to be multiplied by both coverages. The adsorbate's atoms vibrate harmonically on a rigid slab, with imaginary modes and those under 50 cm⁻¹ raised to that, which understates the entropy of what is loosely bound.", "°C": [200, 300, 400], "forward": {"rev-vdW-DF2_zero_point_change_to_the_top_eV": -0.05, "rev-vdW-DF2_prefactor_over_the_top_at_300_°C_per_s": "4.9e+12", "log10_rate_constant_per_s": {"rev-vdW-DF2": [-1.8, 0.8, 2.6], "r²SCAN+rVV10": [-1.5, 1.0, 2.8], "optB88-vdW": [-2.5, 0.2, 2.1], "RPBE": [-2.2, 0.4, 2.3], "range": [1.0, 0.8, 0.7], "range_without_RPBE": [1.0, 0.8, 0.7]}}, "backward": {"rev-vdW-DF2_zero_point_change_to_the_top_eV": -0.04, "rev-vdW-DF2_prefactor_over_the_top_at_300_°C_per_s": "3.9e+12", "log10_rate_constant_per_s": {"rev-vdW-DF2": [-6.4, -3.1, -0.7], "r²SCAN+rVV10": [-7.2, -3.7, -1.3], "optB88-vdW": [-7.1, -3.7, -1.2], "RPBE": [-7.9, -4.3, -1.8], "range": [1.5, 1.2, 1.1], "range_without_RPBE": [0.8, 0.6, 0.6]}}}, "in_rev-vdW-DF2": {"apart": {"SiCl2CH2CHCH2*": "C to 1 Si (×2); Si to 1 Ni", "CH2CHCH2*": "C to 1 Si (×3)", "SiCl2*": "Si to 2 Si"}, "along_the_path": {"before": {"eV_against_the_top_on_the_structures_mesh": -1.37, "parting_C6–Si9_Å": 1.89, "bonded": "C to 1 Si (×2); Si to 1 Ni; Cl to 1 Si"}, "top": {"eV_against_the_top_on_the_structures_mesh": 0.0, "parting_C6–Si9_Å": 3.16, "bonded": "C to 1 Si (×2); C to 1 Ni and 1 Si; Si to 1 Ni and 1 Si"}, "after": {"eV_against_the_top_on_the_structures_mesh": -0.62, "parting_C6–Si9_Å": 3.54, "bonded": "C to 1 Si (×3); Si to 1 Ni and 1 Si"}}, "at_the_top": {"bonds_to_the_slab_Å": {"C1–Si(s)": [1.92], "C4–Si(s)": [1.96], "C6–Ni(s)": [2.13], "C6–Si(s)": [2.3], "Si9–Si(s)": [2.27], "Si9–Ni(s)": [2.31]}, "own_bonds_Å": {"C1–C4": 1.54, "C4–C6": 1.52, "Si9–Cl10": 2.1, "Si9–Cl11": 2.08}, "bader_charge_e": -1.6, "bader_charges_e": {"C1": -0.64, "C4": -0.55, "C6": -0.33, "Si9": 1.28, "Cl10": -0.73, "Cl11": -0.73}, "work_function_eV": {"clean": 4.92, "with_it": 4.7}, "d_band_centre_of_the_bonded_atoms_when_clean_eV": -2.02, "largest_move_of_a_slab_atom_Å": 0.32, "wavenumbers_cm-1": "24 51 68 105 117 129 183 220 262 279 348 433 490 499 525 549 581 689 866 961 1018 1028 1080 1128 1151 1237 1367 1379 2795 2909 2916 2962 2975", "structure_Å": "C1 0.00 0.00 1.71; H2 0.31 -0.93 2.22; H3 0.32 0.84 2.36; C4 -1.52 0.03 1.48; H5 -2.04 -0.49 2.30; C6 -2.10 1.44 1.37; H7 -2.69 1.74 2.25; H8 -1.28 2.19 1.38; Si9 -5.20 0.99 1.77; Cl10 -5.91 2.65 2.83; Cl11 -4.76 -0.40 3.25; Si(s) 0.88 0.10 0.01; Si(s) -2.15 -0.97 -0.09; Si(s) -1.93 2.62 -0.59; Ni(s) -3.72 1.18 0.01; Si(s) -6.02 0.34 -0.25"}}, "doubts": ["Some of these results are doubtful; see the notes after them."], "notes_on_the_results": {"doubts": ["On a rigid slab the saddle has no imaginary mode, so its lowest one is left out of the rates."]}, "run_times": ["a search for a fragment's poses with the learned potential PET-MAD (101 atoms): 628 s on 16 vCPUs (AMD EPYC).", "a search for a step's saddles with the learned potential PET-MAD (101 atoms): 1,529 s on 16 vCPUs (AMD EPYC).", "rev-vdW-DF2 search for a saddle and its ends in our DFT code, with the learned potential PET-MAD choosing the steps, 2 runs (101 atoms): 660 to 1,205 s each on 16 vCPUs (AMD EPYC).", "rev-vdW-DF2 relaxation of a slab in our DFT code (90 atoms): 40 s on 16 vCPUs (AMD EPYC).", "rev-vdW-DF2 single point on a slab in our DFT code, with a search for lower electronic states, 3 runs (90 to 101 atoms): 27 to 331 s each on 16 vCPUs (AMD EPYC).", "r²SCAN+rVV10 single point on a slab in our DFT code, with a search for lower electronic states, 2 runs (90 to 101 atoms): 126 to 218 s each on 16 vCPUs (AMD EPYC, Intel Xeon).", "optB88-vdW single point on a slab in our DFT code, with a search for lower electronic states, 2 runs (90 to 101 atoms): 44 to 86 s each on 16 vCPUs (AMD EPYC).", "RPBE single point on a slab in our DFT code, with a search for lower electronic states, 2 runs (90 to 101 atoms): 29 to 55 s each on 16 vCPUs (AMD EPYC).", "searches for saddles and their ends with a learned potential, and not DFT (101 atoms): 9 s on one shared H100.", "rev-vdW-DF2 force constants of an adsorbate by finite differences in our DFT code, 2 runs (101 atoms): 559 to 586 s each on 16 vCPUs (AMD EPYC)."]}